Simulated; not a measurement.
{"formula": "SrIrIn3Ga", "space_group": "Pmma", "property": "orbital make-up of the electronic states", "method": {"name": "r²SCAN, with Löwdin's projections of the states", "program": "our DFT code", "known_error": "In our tests on 61 crystals, our DFT code and VASP agreed within 0.05 eV on a centre and 1 point on a share nine times in ten, but another choice of orbitals often changes a share by 10 to 60% of itself, and typically moves a centre by 0.1 eV, or by 0.3 for an early metal's d and 0.7 for a metal's p."}, "notes": ["Our DFT code projects the states on free atoms' orbitals, made orthogonal by Löwdin's method, and our own script averages over energy, so counts and shares are approximate.", "A shell's centre is the mean energy of the middle 80% of its filled states, over all its element's atoms, and its marks are the means around their 10% and 90% points. Its count includes its share of the bonds, so a formally empty shell has one too.", "Energies are from the Fermi level, and states are counted down to −12 eV, or −17 for In 5s, In 5p, Ga 4s and Ga 4p. A shell may have gaps between its marks, so its centre is a mean and needn't be a level. Weight in a distant band can pull a mark far out, and the centre too.", "Densities of states are of both spins, and are converged to about 5%, except beside narrow peaks and in dips. Those at the Fermi level are averaged over about 0.1 eV, so beside a steep edge they take in its tail.", "The rest of the states lies in shells that aren't named, such as most elements' outer s, or in no orbital, as between the atoms. Most metals' empty p shells aren't projected on, so their neighbours' counts and shares take in part of that weight.", "The empty d shell of Sr is projected on for the shares, and not for the counts.", "The d shell of Sr is wide enough to take in part of the neighbours' states, so its weight at the Fermi level can be too high.", "These states are calculated without spin–orbit coupling, which would split In 5p and Ir 5d."], "structure": {"cell": {"a": 8.246, "b": 4.381, "c": 7.586}, "sites": [["Sr", "2e", 0.25, 0, 0.3976], ["Ir", "2e", 0.25, 0, 0.8317], ["In", "2f", 0.25, 0.5, 0.0691], ["In", "4j", 0.0632, 0.5, 0.6998], ["Ga", "2a", 0, 0, 0]], "relaxed_in": "r²SCAN", "starting_structure": "a calculated one from the Open Quantum Materials Database"}, "values": {"filled_shells": {"Ir 5d": {"electrons_per_atom": 8.1, "centre_eV": -2.76, "lower_mark_eV": -4.6, "upper_mark_eV": -1.2}, "In 5s": {"electrons_per_atom": 1.2, "centre_eV": -5.52, "lower_mark_eV": -8.6, "upper_mark_eV": -2.1}, "In 5p": {"electrons_per_atom": 2.2, "centre_eV": -2.83, "lower_mark_eV": -7.3, "upper_mark_eV": -0.5}, "Ga 4s": {"electrons_per_atom": 1.1, "centre_eV": -6.67, "lower_mark_eV": -9.5, "upper_mark_eV": -2.6}, "Ga 4p": {"electrons_per_atom": 2.1, "centre_eV": -3.83, "lower_mark_eV": -7.7, "upper_mark_eV": -0.8}}, "states_at_the_fermi_level_per_eV_per_atom": 0.29, "mean_states_per_eV_per_atom_in_ranges_from_the_fermi_level": {"−1.5 to 0 eV": 0.49, "−0.3 to 0 eV": 0.35, "0 to 0.3 eV": 0.23, "0 to 1.5 eV": 0.23}, "shares_at_the_fermi_level_percent": {"In 5p": 48, "Ir 5d": 17, "Sr 4d": 14, "Ga 4p": 10, "In 5s": 4, "Ga 4s": 4, "the rest": 4}, "states_at_the_fermi_level_per_eV_per_atom_of_its_element": {"Sr 4d": 0.24, "Ir 5d": 0.29, "In 5s": 0.022, "In 5p": 0.27, "Ga 4s": 0.063, "Ga 4p": 0.17}}, "ground_state": {"method": "r²SCAN", "program": "our DFT code", "energy_above_hull_meV_per_atom": 0, "magnetic_order": "none"}, "notes_on_the_results": {"notes": ["Within 1.5 eV of the Fermi level the density of states, per eV and atom and averaged over about 0.1 eV, is highest (0.71) at −1.05 eV. Within 1.5 eV of the Fermi level it is lowest (0.10) at +0.75 eV."]}, "run_times": {"this_property": ["Our DFT code, r²SCAN single point with density of states, 2 runs (12 atoms, 200 k-points, 1,080-point k-mesh for the density of states): 39 to 41 s each on 16 vCPUs (AMD EPYC).", "Of these, the runs added for the analysis of the shells (methods run: r²SCAN) used 10 vCPU-minutes.", "Of these, the runs added for the analysis of the Fermi level (methods run: r²SCAN) used 11 vCPU-minutes.", "A calculation may also rest on runs that weren't added for it."]}}